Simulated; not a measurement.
{"formula": "MgPt2Ga", "space_group": "I4/mmm", "property": "relaxed structure and formation energy", "method": {"name": "r²SCAN", "program": "our DFT code", "known_error": "On alloys and other crystals with few anions or none in our tests, it missed measured formation enthalpies by 0.05 eV per atom and volumes by 1.5% on average. Its competing phases and elements may have used any of our builds. Put on one zero, their energies agreed within 0.13 meV per atom in nine of ten, but about one magnetic run in fifty ended in another state."}, "notes": ["A learned potential took the relaxation's first steps, and DFT finished it. No distortion of lower symmetry was looked for, except any that an order of spins or orbitals brings, so the crystal may be unstable against one.", "The values with spin–orbit coupling rest on a further run, with no atom moved. All the others leave it out. In our tests on six compounds, our DFT code and VASP differed by 0.01 eV per atom on average in the coupling's effect on the formation energy.", "The hull is built from a list of measured and predicted phases of these elements, in the same method. Most of those were relaxed by a learned potential and then loosely by DFT, which in a few left the potential's cell as it was.", "In our tests the cohesive energies of 22 transition metals missed by 0.4 eV per atom on average, and a compound carries its elements' errors in proportion.", "The states at the Fermi level are averaged over about 0.1 eV.", "The formation energy is relative to hcp Mg, fcc Pt and α-Ga."], "caution": "Some of these results are doubtful; see the notes after them.", "values": {"formation_energy_eV_per_atom": -0.8, "energy_above_hull_meV_per_atom": 20, "cohesive_energy_eV_per_atom": 4.78, "band_gap_eV": 0.0, "states_at_fermi_level_per_eV_per_atom": 0.2, "unenhanced_sommerfeld_coefficient_mJ_per_K2_per_mol_of_atoms": 0.46, "density_g_per_cm3": 13.46, "volume_Å3_per_atom": 14.93, "magnetic_order": "none", "formation_energy_with_spin_orbit_eV_per_atom": -0.766, "band_gap_with_spin_orbit_eV": 0.0, "states_at_fermi_level_with_spin_orbit_per_eV_per_atom": 0.21, "dimensions_of_bonding": 3, "is_polar": false, "nearest_neighbours_Å": {"Mg–Pt": 2.72, "Pt–Ga": 2.72}, "neighbours": {"Mg": "8 Pt at 2.72 Å and 4 Ga at 2.87 Å [cuboctahedron]", "Pt": "4 Mg at 2.72 Å, 4 Ga at 2.72 Å and 4 Pt at 2.87 Å [cuboctahedron]", "Ga": "8 Pt at 2.72 Å and 4 Mg at 2.87 Å [cuboctahedron]"}, "lowest_mixture_of_other_formulas": [{"formula": "Mg3Pt4Ga", "space_group": "I4/mmm", "share_of_atoms": 0.667, "formation_energy_eV_per_atom": -0.876, "structure_is_from": "Alexandria"}, {"formula": "PtGa", "space_group": "P6_3/mmc", "share_of_atoms": 0.333, "formation_energy_eV_per_atom": -0.708, "structure_is_from": "Alexandria"}], "energy_above_that_mixture_meV_per_atom": 20}, "structure": {"cell": {"a": 4.057, "c": 7.258}, "sites": [["Mg", "2a", 0, 0, 0], ["Pt", "4d", 0, 0.5, 0.25], ["Ga", "2b", 0, 0, 0.5]], "relaxed_in": "r²SCAN", "before_relaxation": {"source": "a calculated one from the Alexandria database", "space_group": "I4/mmm", "cell": {"a": 4.102, "c": 7.292}, "sites": [["Mg", "2a", 0, 0, 0], ["Pt", "4d", 0, 0.5, 0.25], ["Ga", "2b", 0, 0, 0.5]]}}, "notes_on_the_results": {"notes": ["Another structure of this formula, one from OQMD in space group P4/mmm, lies 14 meV per atom below the crystal. That structure has a formation energy of −0.815 eV per atom and 14.9 Å³ per atom, and is listed with 4 atoms in its primitive cell. On its own mesh of k-points, that structure's gap is zero in r²SCAN.", "No lower state came from starting with parallel spins."]}, "run_times": {"relaxation_and_ground_state": ["The learned potential PET-MAD, first guess at the structure, which DFT may not use (4 atoms): 13 s on 4 vCPUs (Intel Xeon).", "Our DFT code, r²SCAN single point, 4 runs (4 atoms): from 6 s (144 k-points, spin-polarised) to 8 s (576 k-points, spin-polarised, light settings) on 4 vCPUs (AMD EPYC), summing to 27 s.", "Our DFT code, r²SCAN relaxation (4 atoms, 600 k-points, 7 steps): 10 s on 4 vCPUs (AMD EPYC).", "Our DFT code, r²SCAN relaxation (4 atoms, 3,456 k-points, 5 steps): 13 s on 16 vCPUs (AMD EPYC).", "Our DFT code, r²SCAN single point with band energies (4 atoms, 800 k-points, bands at 301 k-points): 25 s on 4 vCPUs (Intel Xeon).", "Our DFT code, r²SCAN single point with density of states (4 atoms, 14×14×14 k-mesh): 15 s on 4 vCPUs (AMD EPYC).", "Our DFT code, r²SCAN+SOC single point with density of states (4 atoms, 14×14×14 k-mesh): 14 s on 16 vCPUs (AMD EPYC).", "Together these used 13 vCPU-minutes."]}}